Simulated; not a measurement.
{"formula": "HoAu2", "space_group": "I4/mmm", "property": "relaxed structure and ground state", "method": {"name": "r²SCAN+D3", "program": "our DFT code", "in_general": "The crystal is relaxed with density functional theory in our DFT code, a plane-wave PAW code, using r²SCAN+D3, with spin. That is r²SCAN, a meta-GGA functional, with the D3(BJ) correction for dispersion forces. DFT starts from a learned potential's guess (PET-MAD or PET-OMat) where that lies near the starting structure, and from the starting structure too where the guess goes far. A few collinear magnetic orders are tried wherever a moment survives, and the relaxation keeps the starting symmetry unless such an order lowers it. All this is at 0 K, for perfectly ordered crystals, without zero-point energy, spin–orbit coupling or a Hubbard U. D3 adds an attraction between pairs of atoms, whose strength goes by their elements and their numbers of neighbours. It is used with Becke–Johnson damping and without its three-body term. D4 has one, but its pair terms differ too, since they depend on charges and have other fitted numbers. In the binding between layers, chains or molecules, that difference outweighed the triples in about half of 38 crystals that we compared. For some elements the pairs' strength can change abruptly with the number of neighbours, which put steps of up to 75 meV per atom in the energies of their measured crystals as we scaled the cells. Such steps turned up with Cr, Mn, Fe, Co, Ni, Ge, Mo, Tc, Ru, Pd, In, Sn, W, Re, Tl and Pb, though seldom with some of them.", "caveats": ["Holding 4f in the core leaves false steps in formation energy. Beyond La's own error against measurement, our sesquioxides in plain r²SCAN are bound too weakly by 0.4 eV for each Pr, 0.25 for Nd and 0.1 for Sm, and too strongly by up to 0.1 for Tb to Er and 0.2 for Tm.", "The steps are smaller in alloys. The energy above competing phases mostly cancels these steps. A frozen 4f shell overstates the lanthanides' contraction. In our r²SCAN tests against measured cells, insulators' volumes were typically 2% too large with Pr or Nd and 1 to 2% too small with Dy to Tm, against 0.5% too large with Y, La or Lu.", "Our PAW files hold the 4f electrons of Ho in the core, as those of a trivalent ion, so its 4f moments and levels are left out unless a method treats that shell by name."]}, "notes": ["Ho is calculated as trivalent, with its 4f electrons held in the core, so their moment and levels are left out. Its PAW file is pslibrary's, regenerated by Quantum ESPRESSO 7.5's atomic code with an added f projector that was set by agreement with VASP.", "Holding 4f in the core leaves false steps in formation energy. Beyond La's own error against measurement, our sesquioxides in plain r²SCAN are bound too weakly by 0.4 eV for each Pr, 0.25 for Nd and 0.1 for Sm, and too strongly by up to 0.1 for Tb to Er and 0.2 for Tm. Gd's and Lu's, with 4f in the valence, are 0.15 and 0.2 too weak on that scale. The steps are smaller in alloys. The energy above competing phases mostly cancels these steps. A frozen 4f shell overstates the lanthanides' contraction. In our r²SCAN tests against measured cells, insulators' volumes were typically 2% too large with Pr or Nd and 1 to 2% too small with Dy to Tm, against 0.5% too large with Y, La or Lu."], "structure": {"cell": {"a": 3.674, "c": 8.921}, "sites": [["Ho", "2a", 0, 0, 0], ["Au", "4e", 0, 0, 0.3349]], "relaxed_in": "r²SCAN+D3", "starting_structure": "a measured one from the Crystallography Open Database", "before_relaxation": {"space_group": "I4/mmm", "cell": {"a": 3.677, "c": 8.94}, "sites": [["Ho", "2a", 0, 0, 0], ["Au", "4e", 0, 0, 0.333]]}}, "values": {"volume_Å3_per_atom": 20.07, "density_g_per_cm3": 15.42, "formation_energy_eV_per_atom": -0.957, "band_gap_eV": 0.0, "magnetic_order_without_4f_moments": "none"}, "measured": ["Measured at an unlisted temperature: a = 3.677 Å and c = 8.940 Å (Atoji, The Journal of Chemical Physics, 1972; COD 1510419). The relaxed volume is 0.4% smaller. In the measured cell, the relaxed fractional coordinates put every atom within 0.02 Å of its measured place."], "notes_on_the_results": {"notes": ["Relaxed HoAu₂: space group I4/mmm, 3 atoms in the primitive cell, 20.07 Å³ per atom, 15.42 g/cm³", "Neighbours: Ho has 10 Au at 2.99 Å and 4 Ho at 3.67 Å. Au has 5 Au (1 at 2.95 and 4 at 3.01 Å) and 5 Ho at 2.99 Å.", "Formation energy: −0.957 eV per atom, from hcp Ho (space group P6_3/mmc, with weak ferromagnetic 5d moments in r²SCAN+D3) and fcc Au (space group Fm-3m).", "Magnetism: no moments. No lower state came from starting with parallel spins. Ho's 4f moment is left out, since its 4f electrons are held in the core.", "Band gap (r²SCAN+D3): none, so it is a metal. The density of states at the Fermi level, averaged over about 0.1 eV, is 0.32 per eV per atom."]}, "run_times": {"this_calculation": ["Our DFT code, r²SCAN+D3 single point, 4 runs (3 atoms): from 3 s (512 k-points, light settings) to 4 s (512 k-points, spin-polarised, light settings) on 4 vCPUs (AMD EPYC), summing to 15 s.", "Our DFT code, r²SCAN+D3 relaxation (3 atoms, 600 k-points, 6 steps): 6 s on 4 vCPUs (AMD EPYC).", "Our DFT code, r²SCAN+D3 relaxation (3 atoms, 3,888 k-points, 5 steps): 11 s on 16 vCPUs (Intel Xeon).", "Our DFT code, r²SCAN+D3 single point with band energies (3 atoms, 864 k-points, bands at 336 k-points): 7 s on 4 vCPUs (AMD EPYC).", "s-dftd3, D3 dispersion energies at several volumes (3 atoms): 2 s on 4 vCPUs (AMD EPYC).", "Together these used 4.9 vCPU-minutes."]}}